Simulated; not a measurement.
{"formula": "Na3Sc3PaSe8", "space_group": "R-3m", "property": "band gap", "method": {"name": "HSE06, without phonons or spin–orbit coupling", "program": "dft", "known_error": "We have no test on such magnets, and in our tests on four magnetic dioxides of actinides HSE06 missed the measured gap by 0.3 eV on average."}, "notes": ["Whether the gap is direct is judged in the zone of the magnetic cell, which is twice as large as the crystal's primitive cell and folds its bands.", "HSE06 with spin–orbit coupling isn't set up here for magnets.", "Spin–orbit coupling, which is left out, splits a partly filled f shell, and may change this gap markedly.", "The remaining notes are on the crystal's structure and ground state.", "Few compounds of Pa have been made, so a missing competing phase is likelier than usual.", "A partly filled 5f shell has several states in r²SCAN, and a calculation can end in one that is up to 0.1 eV per atom above the lowest, with another gap and another ranking of the magnetic orders.", "r²SCAN puts the filled 5f levels of protactinium too high and the empty ones too low, so the real gap may be much wider than r²SCAN's.", "The ground state's band edges weren't searched for again with spin–orbit coupling, so its gap with that may be too wide. The ground state's two gaps alone don't show whether spin–orbit coupling has inverted the bands.", "r²SCAN+rVV10 can choose the wrong magnetic order, or give one to a crystal that really has none."], "caution": "The crystal's structure or ground state is in some doubt; see the notes after the results.", "structure": {"cell": {"a": 7.915, "c": 20.498}, "sites": [["Na", "9d", 0.5, 0, 0.5], ["Sc", "9e", 0.5, 0, 0], ["Pa", "3a", 0, 0, 0], ["Se", "6c", 0, 0, 0.2597], ["Se", "18h", 0.1594, 0.8406, 0.591]], "relaxed_in": "r²SCAN+rVV10", "starting_structure": "a calculated one from the Alexandria database"}, "values": {"band_gap_eV": 1.61, "gap_type": "indirect, but nearly direct", "least_direct_gap_eV": 1.63, "band_gap_with_spin_orbit_eV": null}, "ground_state": {"method": "r²SCAN+rVV10", "program": "dft", "energy_above_hull_meV_per_atom": 29, "band_gap_eV": 0.29, "band_gap_with_spin_orbit_eV": 0.15, "magnetic_order": "antiferromagnetic", "kind_of_order_is_decided_in_this_method": false}, "notes_on_the_results": {"notes": ["The remaining notes are on the crystal's structure and ground state.", "The ground state's moments on protactinium are the spins alone, without the orbital moments that spin–orbit coupling brings. The real moments on protactinium, and their order, may be quite different, or they may vanish.", "The magnetic order is undecided, since the lowest states are too close to rank with confidence. The spins lie 7.9 Å or more apart and hardly couple, so they would be paramagnetic at all but the lowest temperatures.", "The gap depends on the order: in r²SCAN+rVV10 and on the same k-points, another state, with a net moment of 1.0 μB per formula unit, has a gap that is 0.05 eV narrower."]}, "run_times": {"this_property": ["HSE06 single point with band energies, 2 runs (30 atoms, 15 k-points, bands at 6 k-points, spin-polarised): 11 to 18 min each on 32 vCPUs (Intel Xeon).", "PBEsol+U single point, 2 runs (30 atoms, 4 k-points, spin-polarised): 53 to 99 s each on 4 vCPUs (Intel Xeon).", "PBEsol+U single point (30 atoms, 4 k-points, spin-polarised): 2.0 min on 16 vCPUs (Intel Xeon).", "PBEsol+U search for the lowest filling of the orbitals (30 atoms, 4 k-points, spin-polarised, light settings): 71 s on 4 vCPUs (Intel Xeon).", "Together these used 16 vCPU-hours."]}}